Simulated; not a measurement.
{"formula": "Y5S7", "space_group": "C2/m", "property": "electron–phonon coupling and superconductivity", "method": {"name": "Harmonic phonons and their coupling to the electrons by linear response in r²SCAN, without spin–orbit coupling, and then the isotropic Eliashberg equations, with an assumed μ* of 0.13, the conventional value (arXiv:cond-mat/9604124), which we take at the phonons' root mean square energy", "program": "dft", "known_error": "In our tests on 39 superconductors it gave 0.3 to 5.5 times the measured transition temperature, and typically 1.3 times, on 20 its λ was typically 1.5 times the value inferred from experiment, and a few metals that hardly superconduct, or don't, got transitions of up to 12 K."}, "notes": ["The mesh of phonons stands for a supercell 11 Å wide. The electrons' smearing of 0.4 eV, with which the phonons were calculated, can hide a weak charge-density wave. For the sums over the Fermi surface, the phonons and their coupling were interpolated onto a much denser mesh.", "A transition temperature of zero means that none was found down to 0.1 K."], "caution": "Some of these results are doubtful; see the notes after them.", "structure": {"cell": {"a": 12.852, "b": 3.81, "c": 11.604, "beta": 104.66}, "sites": [["Y", "2a", 0, 0, 0], ["Y", "4i", 0.1118, 0, 0.4215], ["Y", "4i", 0.3005, 0, 0.1877], ["S", "2d", 0, 0.5, 0.5], ["S", "4i", 0.0418, 0, 0.7853], ["S", "4i", 0.2593, 0, 0.6469], ["S", "4i", 0.3412, 0, 0.9484]], "relaxed_in": "r²SCAN", "starting_structure": "a calculated one from the Materials Project"}, "values": {"electron_phonon_coupling_lambda": 0.25, "lambda_by_the_element_that_moves": {"Y": 0.14, "S": 0.11}, "three_lowest_branches_share_of_lambda_percent": 8, "most_strongly_coupled_share_of_the_zone_that_gives_half_of_lambda_percent": 30, "superconducting_temperature_K": 0.0, "superconducting_temperature_at_other_mu_star_K": {"0.10": 0, "0.16": 0}, "superconducting_temperature_anisotropic_K": 0.0, "sommerfeld_coefficient_with_phonon_enhancement_mJ_per_K2_per_mol_of_formula_units": 4.2, "states_of_both_spins_at_fermi_level_per_eV_per_atom": 0.12, "plasma_energy_eV": 2.1, "root_mean_square_fermi_speed_1e6_m_per_s": 0.59, "coupling_weighted_logarithmic_mean_phonon_energy_meV": 19, "coupling_weighted_root_mean_square_phonon_energy_meV": 23, "lambda_times_mean_square_phonon_energy_meV2": 140, "phonon_energy_below_which_half_of_lambda_lies_meV": 19, "highest_phonon_energy_meV": 43}, "ground_state": {"method": "r²SCAN", "program": "dft", "energy_above_hull_meV_per_atom": 1, "magnetic_order": "none"}, "notes_on_the_results": {"notes": ["With an eighth of the points on the mesh for the Fermi surface, λ comes out within 1%. The full mesh's density of states is within 3% of the converged one. The phonons' own mesh wasn't refined. The phonons were calculated directly at none of the wavevectors that would double the primitive cell, so an instability there could be missed."]}, "run_times": {"this_property": ["r²SCAN single point (12 atoms, 36 k-points): 9 s on 4 vCPUs (Intel Xeon).", "r²SCAN single point (12 atoms, 400 k-points): 7 s on 16 vCPUs (AMD EPYC).", "r²SCAN relaxation (12 atoms, 150 k-points, 4 steps): 6 s on 16 vCPUs (AMD EPYC).", "r²SCAN DFPT electron–phonon coupling with its ground state, Boltzmann resistivity and Eliashberg equations (12 atoms, 135 k-points, 5-point q-mesh, 2,560-point fine k- and q-mesh): 94 min on 60 vCPUs (Intel Xeon).", "Together these used 94 vCPU-hours."]}}